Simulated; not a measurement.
{"formula": "La7AgMn8O23", "space_group": "Pm", "property": "relaxed structure and formation energy", "method": {"name": "r²SCAN+U (U = 1.7 eV on Mn)", "program": "dft", "known_error": "On oxides and halides with a U in our tests, it missed measured formation enthalpies by 0.03 eV per atom and volumes by 1% on average. Its competing phases and elements may have used any of our builds. Put on one zero, their energies agreed within 0.13 meV per atom in nine of ten, but about one magnetic run in fifty ended in another state."}, "notes": ["The hull is built from a list of measured and predicted phases of these elements, in the same method. Most of those were relaxed by a learned potential and then loosely by DFT, which in a few left the potential's cell as it was.", "The energies of the metals with a U, and of O₂, F₂ and Cl₂, each have a shift that is fitted to measured formation enthalpies.", "The states at the Fermi level are averaged over about 0.1 eV.", "A label such as La1 counts that element's sites, in the structure's order.", "The formation energy is relative to fcc Ag, double hcp La, Mn's fitted energy and O₂'s fitted energy.", "Our list of phases has no other structure of this formula, so none was compared.", "r²SCAN+U can choose the wrong magnetic order, or give one to a crystal that really has none."], "caution": "Some of these results are doubtful; see the notes after them.", "values": {"formation_energy_eV_per_atom": -2.8, "energy_above_hull_meV_per_atom": 55, "band_gap_eV": 0.0, "states_at_fermi_level_per_eV_per_atom": 0.09, "unenhanced_sommerfeld_coefficient_mJ_per_K2_per_mol_of_atoms": 0.22, "density_g_per_cm3": 6.54, "volume_Å3_per_atom": 12.28, "magnetic_order": "ferromagnetic", "kind_of_order_is_decided_in_this_method": true, "net_moment_μB_per_formula_unit": 32.0, "dimensions_of_bonding": 3, "is_polar": true, "nearest_neighbours_Å": {"Mn–O": 1.92, "La–O": 2.3, "Ag–O": 2.54}, "neighbours": {"Ag": "9 O at 2.54 to 3.05 Å [2 more O at 3.16 Å]", "La1": "8 O at 2.45 to 2.71 Å [1 more O at 3.15 Å]", "La2": "11 O (6 at 2.44 to 2.64 and 5 at 2.98 to 3.08 Å)", "La3": "11 O at 2.44 to 3.07 Å", "La4": "10 O at 2.30 to 3.09 Å [2 more O at 3.31 Å]", "La5": "9 O at 2.44 to 2.95 Å [3 more O at 3.16 to 3.21 Å]", "La6": "11 O at 2.48 to 3.11 Å [1 more O at 3.35 Å]", "La7": "12 O at 2.42 to 3.08 Å [distorted LaO₁₂ cuboctahedron]", "Mn1 and Mn3": "6 O at 1.94 to 2.13 Å [MnO₆ octahedron, angles 85 to 95°]", "Mn2": "6 O at 1.95 to 2.01 Å [MnO₆ octahedron, angles 88 to 94°]", "Mn4": "5 O at 1.92 to 2.02 Å [MnO₅ square pyramid]", "O1": "2 Mn at 1.97 Å (158° apart), 3 La (1 at 2.50, 1 at 3.02 and 1 at 3.07 Å) and 1 Ag at 2.54 Å", "O2": "2 Mn at 1.99 Å (160° apart), 3 La (1 at 2.48 and 2 at 2.64 Å) and 1 Ag at 3.05 Å", "O3 and O14": "2 Mn at 1.93 to 2.03 Å (155° apart), 2 La at 2.44 to 2.59 Å and 1 Ag at 2.97 to 2.99 Å", "O4": "2 Mn at 1.98 Å (165° apart) and 4 La at 2.49 to 2.93 Å", "O5": "2 Mn at 2.03 Å (157° apart) and 4 La (2 at 2.44 to 2.52 and 2 at 3.06 to 3.11 Å)", "O6": "2 Mn at 2.02 Å (145° apart) and 3 La (1 at 2.30, 1 at 2.69 and 1 at 2.95 Å)", "O7 and O10": "2 Mn at 1.98 to 2.03 Å (158 to 161° apart) and 3 La at 2.42 to 2.88 Å", "O8": "2 Mn at 1.98 and 2.00 Å (168° apart) and 4 La (3 at 2.60 to 2.71 and 1 at 3.04 Å)", "O9": "2 Mn at 1.95 Å (165° apart), 3 La (1 at 2.48, 1 at 2.61 and 1 at 3.05 Å) and 1 Ag at 2.85 Å", "O11, O12 and O13": "2 Mn at 1.92 to 2.13 Å (152 to 159° apart) and 3 La (2 at 2.44 to 2.61 and 1 at 2.96 to 3.09 Å)", "O15": "2 Mn at 1.94 and 1.97 Å (166° apart), 1 Ag at 2.56 Å and 3 La (1 at 2.56, 1 at 2.80 and 1 at 3.08 Å)"}, "shortest_distances_of_other_pairs_Å": {"La–Mn": 3.2, "Ag–Mn": 3.28, "Ag–La": 3.72, "La–La": 3.82, "Mn–Mn": 3.85}, "lowest_mixture_of_other_formulas": [{"formula": "LaMnO3", "space_group": "Pnma", "share_of_atoms": 0.769, "formation_energy_eV_per_atom": -3.01, "structure_is_from": "the Materials Project"}, {"formula": "LaMn2O5", "space_group": "Pbam", "share_of_atoms": 0.205, "formation_energy_eV_per_atom": -2.631, "structure_is_from": "the Materials Project"}, {"formula": "Ag", "share_of_atoms": 0.026}], "energy_above_that_mixture_meV_per_atom": 55}, "structure": {"cell": {"a": 7.817, "b": 7.838, "c": 7.819, "beta": 90.02}, "sites": [["Ag", "1a", 0, 0, 0], ["La", "1a", 0.0077, 0, 0.4791], ["La", "1a", 0.4755, 0, 0.0035], ["La", "1a", 0.5034, 0, 0.497], ["La", "1b", 0.4744, 0.5, 0.5024], ["La", "1b", 0.4827, 0.5, 0.0108], ["La", "1b", 0.9799, 0.5, 0.0164], ["La", "1b", 0.9861, 0.5, 0.5166], ["Mn", "2c", 0.2377, 0.2467, 0.7575], ["Mn", "2c", 0.2394, 0.2499, 0.2522], ["Mn", "2c", 0.7425, 0.2461, 0.2534], ["Mn", "2c", 0.7426, 0.2543, 0.7567], ["O", "1a", 0.194, 0, 0.7388], ["O", "1a", 0.2763, 0, 0.2755], ["O", "1a", 0.6943, 0, 0.2262], ["O", "1b", 0.2108, 0.5, 0.2366], ["O", "1b", 0.2883, 0.5, 0.766], ["O", "1b", 0.6933, 0.5, 0.6982], ["O", "1b", 0.7755, 0.5, 0.2899], ["O", "2c", 0.224, 0.2692, 0.5062], ["O", "2c", 0.2715, 0.2425, 0.0043], ["O", "2c", 0.4935, 0.2835, 0.2755], ["O", "2c", 0.5034, 0.1896, 0.7445], ["O", "2c", 0.7205, 0.2917, 0.9989], ["O", "2c", 0.7651, 0.1939, 0.5164], ["O", "2c", 0.9839, 0.3032, 0.7685], ["O", "2c", 0.9895, 0.2214, 0.2398]], "relaxed_in": "r²SCAN+U (U = 1.7 eV on Mn)", "before_relaxation": {"source": "a calculated one from the Open Quantum Materials Database", "space_group": "Amm2", "cell": {"a": 7.814, "b": 11.045, "c": 11.085}, "sites": [["Ag", "2a", 0, 0, 0], ["La", "2a", 0, 0, 0.496], ["La", "2b", 0.5, 0, 0.0013], ["La", "2b", 0.5, 0, 0.5107], ["La", "4d", 0, 0.2351, 0.7568], ["La", "4e", 0.5, 0.2497, 0.7496], ["Mn", "4c", 0.2503, 0, 0.7522], ["Mn", "4c", 0.2546, 0, 0.2479], ["Mn", "8f", 0.2472, 0.2489, 0.0003], ["O", "2a", 0, 0, 0.7186], ["O", "2b", 0.5, 0, 0.3054], ["O", "2b", 0.5, 0, 0.7784], ["O", "4d", 0, 0.2491, 0.0395], ["O", "4e", 0.5, 0.238, 0.4645], ["O", "8f", 0.187, 0.1224, 0.365], ["O", "8f", 0.23, 0.1303, 0.8711], ["O", "8f", 0.2815, 0.1245, 0.6234], ["O", "8f", 0.3021, 0.1237, 0.1293]]}}, "notes_on_the_results": {"notes": ["A learned potential took the first steps in at least one of the crystal's relaxations, and DFT finished the one that gave this structure.", "Through its 9 O, Ag shares faces with 4 La and 4 Mn, edges with 2 Mn, and corners with 11 La and 2 Mn. Through its 8 to 12 O, each La shares faces with 0 to 2 Ag, 3 to 5 La and 2 to 8 Mn, edges with 0 to 2 La and 0 to 6 Mn, and corners with 0 to 4 Ag, 5 to 10 La and 0 to 2 Mn. Through its 5 to 6 O, each Mn shares faces with 0 to 1 Ag and 1 to 7 La, edges with 0 to 1 Ag and 0 to 5 La, and corners with 0 to 1 Ag, 0 to 1 La and 5 to 6 Mn (Mn–O–Mn 145 to 168°).", "Occupations of the d shells' natural orbitals, out of 1 for each spin, with U = 1.7 eV on Mn: Mn2, majority 0.99 × 3, 0.74, 0.71 and minority 0.20, 0.19, 0.08 × 2, 0.07; Mn4, majority 0.99 × 3, 0.93, 0.58 and minority 0.23, 0.14, 0.09, 0.08, 0.07; Mn1, majority 1.00, 0.99 × 2, 0.86, 0.66 and minority 0.20, 0.16, 0.08, 0.07, 0.06; Mn3, majority 0.99 × 3, 0.85, 0.65 and minority 0.20, 0.16, 0.08, 0.07, 0.06.", "The electrons with a U may settle in several states, and this is the lowest that a search found in this cell.", "The crystal comes out as a metal with its U, which suits insulators: a U favours moments, and an order of charges or orbitals that would open a gap can be missed.", "r²SCAN+U can leave a compound of trivalent Mn without a gap, and in another magnetic order, where the real one is an insulating antiferromagnet.", "The search for its ground state included starts in which octahedra of Mn had been given a Jahn–Teller distortion, and the lowest state came from those. Other distortions weren't searched for, so the crystal may be unstable against one.", "Its competing phases had fewer starts in their searches, so one with Mn may have a lower state too, which would raise the energy above the hull."]}, "run_times": {"relaxation_and_ground_state": ["The learned potential PET-OMat, first guess at the structure, which DFT may not use (39 atoms): 14 s on 4 vCPUs (AMD EPYC).", "r²SCAN+U single point, 25 runs (spin-polarised): from 19 s (39 atoms, 3×3×3 k-mesh) to 2.7 min (78 atoms, 100 k-points) on 16 vCPUs, summing to 19 min.", "r²SCAN+U single point, 6 runs (39 atoms, 16 k-points, spin-polarised, light settings): 49 to 88 s each on 4 vCPUs, summing to 7.0 min.", "r²SCAN+U search for the lowest filling of the orbitals, 3 runs (39 atoms, 8 k-points, spin-polarised, light settings): 88 s to 13 min each on 4 vCPUs, summing to 27 min.", "r²SCAN+U search for the lowest filling of the orbitals (39 atoms, 8 k-points, spin-polarised, light settings): 22 s on 16 vCPUs (Intel Xeon).", "r²SCAN+U relaxation, 7 runs (spin-polarised): from 94 s (39 atoms, 96 k-points, 7 steps) to 9.4 min (39 atoms, 96 k-points, 9 steps) on 16 vCPUs (AMD EPYC), summing to 26 min.", "r²SCAN+U single point, 22 runs (spin-polarised): from 23 s (39 atoms, 16 k-points, light settings) to 10 min (39 atoms, 200 k-points) on 16 vCPUs (Intel Xeon), summing to 50 min.", "r²SCAN+U single point (39 atoms, 3×3×3 k-mesh, spin-polarised): 4.2 min on 4 vCPUs (Intel Xeon).", "r²SCAN+U relaxation, 6 runs (spin-polarised): from 3.5 min (39 atoms, 90 k-points, 5 steps) to 18 min (39 atoms, 90 k-points, 17 steps) on 16 vCPUs (Intel Xeon), summing to 70 min.", "r²SCAN+U relaxation (78 atoms, 100 k-points, spin-polarised, 8 steps): 14 min on 32 vCPUs (Intel Xeon).", "r²SCAN+U single point with band energies, 2 runs (39 atoms, 200 k-points, spin-polarised): 4.0 min (bands at 45 k-points) and 7.4 min (bands at 152 k-points) on 16 vCPUs (Intel Xeon).", "Together these used 57 vCPU-hours."]}}